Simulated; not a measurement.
{"formula": "BaTiO3", "space_group": "R3m", "property": "a dopant's or impurity's charge states, levels and formation energy", "of": {"defect": "interstitial Ag"}, "series": ["Guests between the atoms in BaTiO3 (R3m)", "Ag between the atoms in different crystals"], "results": {"r²SCAN": {"method": {"name": "r²SCAN supercell at one k-point, searched from several starting structures in PBEsol, corrected for its size, and set against HSE06's band edges, with the energies of the states that are stable or nearly so from a larger supercell of 130 atoms", "program": "VASP 6.6.1 for the supercells and the alignment of the band edges, and our DFT code for the host's permittivities, gap in HSE06 and competing phases, with our own scripts for the search, the relaxations and the size correction", "known_error": "As it's run here, against 10 measured levels of interstitials (all in Si or Ge), this method was 0.08 eV off on average, or 7% of the gap (18% at worst), where guessing mid-gap is 27% off. Any that it didn't find in the gap (2) count as at its edge. That passed our mark. As it's run here, against 33 measured levels of 4d and 5d metals on a site (21 in Si or Ge), this method was 0.18 eV off on average, or 14% of the gap (35% at worst), and mostly too high, where guessing mid-gap is 26% off. Any that it didn't find in the gap (5) count as at its edge. That passed our mark. The tests of the method as it's run here weren't blind: the calculation, and our rules for which values count, were refined after results on those cases had been seen, though nothing was fitted to them. Formation energies were checked only for 8 interstitial 3d metals in Si, and were 0.43 eV (16%) from measured ones on average, and mostly too low.", "formation_energies": "They are VASP's, all lowered by 0.46 eV, which is our DFT code's difference from it on single points at a charge of +2, each with its own elements. That is because VASP's PAW files here are lighter. The codes' difference can change with the guest's valence and bonds, so at another charge most of that shift may not apply."}, "values": {"host_band_gap_in_HSE06_eV": 3.96, "stable_charges": [3, 2, 1, 0], "further_charges_may_be_stable": true, "transition_levels": [{"charges": "+3/+2", "above_valence_band_eV": 1.58, "below_conduction_band_eV": 2.38}, {"charges": "+2/+1", "above_valence_band_eV": 2.05, "below_conduction_band_eV": 1.91}, {"charges": "+1/0", "above_valence_band_eV": null, "below_conduction_band_eV": null}], "formation_energy_with_fermi_level_at_valence_band_top_eV": {"+3": -0.15, "+2": 1.43, "+1": 3.48, "0": null}, "formation_energy_with_fermi_level_in_mid_gap_eV": 5.39, "growth_for_these_energies": {"favours_the_defect": "most", "chemical_potentials_from_elements_at_0_K_eV": {"Ag": 0.0}, "in_equilibrium_with": ["elemental Ag"]}, "unpaired_electrons": {"+3": 0, "+2": 1, "+1": 0}, "capture_of_a_carrier": {"charge_before": 1, "captures": "hole", "zero_phonon_line_eV": 2.05, "relaxation_energy_eV": 1.15, "mean_phonon_energy_meV": null, "huang_rhys_factor": null, "classical_barrier_to_nonradiative_capture_eV": 0.18, "emission_peak_if_radiative_eV": 0.9, "emission_width_at_300_K_eV": null}}, "bader_charges": {"method": "Bader's partition of r²SCAN's density in our DFT code, on VASP's structures and spins, in units of e. They are usually much smaller than formal charges.", "by_the_cell's_charge": {"+3": {"guest": 1.08, "nearest_neighbours": [{"element": "O", "count": 4, "mean_charge": -1.15, "in_the_perfect_crystal": -1.29}]}, "+2": {"guest": 0.83, "nearest_neighbours": [{"element": "O", "count": 4, "mean_charge": -1.21, "in_the_perfect_crystal": -1.29}]}, "+1": {"guest": 0.57, "nearest_neighbours": [{"element": "O", "count": 4, "mean_charge": -1.25, "in_the_perfect_crystal": -1.29}]}}}, "second_code": {"method": "Our DFT code repeated the stable states in r²SCAN as single points on VASP's structures and spins, with its own PAW files and its own energies of the elements. It then searched each for a lower electronic state, with the spin free and the atoms held. The structures, the band edges, any change in a larger supercell and any hydrogen-like estimate are taken from the first calculation, so those aren't checked.", "levels_above_valence_band": {"(+3/+2)": {"VASP_eV": 1.58, "dft_eV": 1.63, "difference_as_percent_of_the_gap": 1.2}, "(+2/+1)": {"VASP_eV": 2.05, "dft_eV": 2.04, "difference_as_percent_of_the_gap": -0.4}}, "formation_energy_from_the_elements_in_mid_gap": {"dft_eV": 5.39, "difference_as_percent": -7.8}, "search_by_charge": {"+3": "It found no state more than 0.05 eV lower.", "+2": "It found no state more than 0.05 eV lower.", "+1": "It found no state more than 0.05 eV lower."}}, "g0w0": {"method": "Our DFT code ran G₀W₀ from r²SCAN, without spin–orbit coupling, on the host's own cell, with a k-mesh of 4×4×4, and on the defect's closed shells, with the supercell's 60 sites and one k-point. A closed shell's quasiparticle gives the level with the atoms held, and our own code corrects that for the cell's size, taking its charge as a point. VASP's energy of the relaxation that follows is added where an electron leaves, and subtracted where one arrives. A level that takes several electrons at once is the mean of its steps. These levels weren't converged in the cell's size or checked against measurements, and a d or f level can depend strongly on the functional from which G₀W₀ starts.", "host's_gap_eV": 4.08, "levels": {"(+3/+2)": {"r²SCAN's_level_as_percent_of_HSE06's_gap": 40, "G₀W₀'s_level_above_its_valence_band_eV": 1.26, "as_percent_of_its_gap": 31, "steps": [{"from_charge": 3, "to_charge": 2, "G₀W₀'s_level_with_the_atoms_held_eV": 2.43, "r²SCAN's_relaxation_energy_eV": 1.0, "change_in_a_larger_supercell_eV": -0.17}]}, "(+2/+1)": {"r²SCAN's_level_as_percent_of_HSE06's_gap": 52, "G₀W₀'s_level_above_its_valence_band_eV": 1.84, "as_percent_of_its_gap": 45, "steps": [{"from_charge": 1, "to_charge": 2, "G₀W₀'s_level_with_the_atoms_held_eV": 0.76, "r²SCAN's_relaxation_energy_eV": 1.15, "change_in_a_larger_supercell_eV": -0.07}]}}}}, "HSE06": {"method": {"name": "HSE06 supercell at one k-point, with the atoms relaxed from where r²SCAN left them after a search in PBEsol, and corrected for its size, with r²SCAN's changes of energy in a larger supercell of 130 atoms", "program": "Our DFT code, after the semilocal runs in VASP 6.6.1, with our own scripts for the search, the relaxations and the size correction", "known_error": "As it's run here, against 9 measured levels of interstitials (all in Si or Ge), this method was 0.13 eV off on average, or 12% of the gap (28% at worst), where guessing mid-gap is 26% off. Any that it didn't find in the gap (2) count as at its edge. That missed our pass mark, since it lacked over a fifth of the levels. It gave no value for 1 more. As it's run here, against 33 measured levels of 4d and 5d metals on a site (21 in Si or Ge), this method was 0.12 eV off on average, or 10% of the gap (32% at worst), and mostly too high, where guessing mid-gap is 26% off. Any that it didn't find in the gap (6) count as at its edge. That passed our mark. The tests of the method as it's run here weren't blind: the calculation, and our rules for which values count, were refined after results on those cases had been seen, though nothing was fitted to them."}, "values": {"host_band_gap_eV": 4.16, "stable_charges": [3, 2, 1, 0], "further_charges_may_be_stable": true, "transition_levels": [{"charges": "+3/+2", "above_valence_band_eV": 1.54, "below_conduction_band_eV": 2.62}, {"charges": "+2/+1", "above_valence_band_eV": 1.93, "below_conduction_band_eV": 2.23}, {"charges": "+1/0", "above_valence_band_eV": null, "below_conduction_band_eV": null}], "capture_of_a_carrier": {"charge_before": 2, "captures": "electron", "zero_phonon_line_eV": 2.23, "relaxation_energy_eV": 1.2, "mean_phonon_energy_meV": 68, "huang_rhys_factor": 17.7, "classical_barrier_to_nonradiative_capture_eV": 0.22, "emission_peak_if_radiative_eV": 1.03, "emission_width_at_300_K_eV": 0.72}}}, "DD-RSH-CAM": {"method": {"name": "DD-RSH-CAM supercell at one k-point, with the atoms relaxed from where r²SCAN left them after a search in PBEsol, and corrected for its size, with r²SCAN's changes of energy in a larger supercell of 130 atoms", "program": "Our DFT code, after the semilocal runs in VASP 6.6.1, with our own scripts for the search, the relaxations and the size correction", "known_error": "As it's run here, against 9 measured levels of interstitials (all in Si or Ge), this method was 0.23 eV off on average, or 20% of the gap (54% at worst), and mostly too high, where guessing mid-gap is 26% off. Any that it didn't find in the gap (2) count as at its edge. That missed our pass mark, since it lacked over a fifth of the levels. It gave no value for 1 more. As it's run here, against 31 measured levels of 4d and 5d metals on a site (21 in Si or Ge), this method was 0.17 eV off on average, or 13% of the gap (32% at worst), and mostly too high, where guessing mid-gap is 25% off. Any that it didn't find in the gap (6) count as at its edge. That passed our mark. It gave no value for 2 more. The tests of the method as it's run here weren't blind: the calculation, and our rules for which values count, were refined after results on those cases had been seen, though nothing was fitted to them."}, "values": {"host_band_gap_eV": 5.19, "stable_charges": [3, 2, 1, 0], "further_charges_may_be_stable": true, "transition_levels": [{"charges": "+3/+2", "above_valence_band_eV": 1.9, "below_conduction_band_eV": 3.29}, {"charges": "+2/+1", "above_valence_band_eV": 2.43, "below_conduction_band_eV": 2.76}, {"charges": "+1/0", "above_valence_band_eV": null, "below_conduction_band_eV": null}], "capture_of_a_carrier": {"charge_before": 2, "captures": "electron", "zero_phonon_line_eV": 2.76, "relaxation_energy_eV": 1.29, "mean_phonon_energy_meV": 69, "huang_rhys_factor": 18.7, "classical_barrier_to_nonradiative_capture_eV": 0.42, "emission_peak_if_radiative_eV": 1.47, "emission_width_at_300_K_eV": 0.76}}}}, "formation_energy_from_the_elements_in_mid_gap": {"about": "The guest comes from its element at 0 K, and any atom that it replaces returns to its own, so no compound limits their chemical potentials. The Fermi level is in the middle of HSE06's gap, and each method has its own lowest charge there. The elements have r²SCAN's structures and magnetic orders in each method, but for weak moments and moves worth under 0.05 eV, and any change that r²SCAN found in a larger supercell is added in each. Unless it's noted otherwise, the r²SCAN and rev-vdW-DF2 values are VASP's, shifted by our DFT code's difference from it on single points in r²SCAN. The HSE06 value comes from the same code and supercells as its levels, with no dispersion forces. The rev-vdW-DF2 value comes from single points in VASP on r²SCAN's structures and spins, at each charge within 0.5 eV of the lowest in r²SCAN. HSE06's and rev-vdW-DF2's formation energies haven't been checked against measurements. The charge in mid-gap is +2 in r²SCAN, +1 in HSE06, +1 in rev-vdW-DF2. The shift of VASP's values is 0.46 eV downwards.", "r²SCAN": {"program": "VASP, shifted towards our DFT code", "charge": 2, "energy_eV": 5.39}, "HSE06": {"program": "our DFT code", "charge": 1, "energy_eV": 5.48, "by_charge_with_fermi_level_at_valence_band_top_eV": {"+3": -0.07, "+2": 1.47, "+1": 3.4}}, "rev-vdW-DF2": {"program": "VASP, shifted towards our DFT code", "charge": 1, "energy_eV": 5.38}, "agreement": {"on_the_sign": "they agree", "spread_eV": 0.1, "spread_as_percent_of_the_mean_size": 2}}, "explaining_quantities": {"about": "These are for the first supercell, and the charges that came out stable, except those whose energy is only an estimate. Each functional relaxes from the last one's structure, and stops once it's predicted to gain under 8 meV more (16 in r²SCAN, after its first step), so distances may be a few hundredths of an Å off its own minimum, or still the last one's. One k-point can split bonds that should be equal, by as much as 6% for a soft centre in a narrow gap, and so a splitting of that size doesn't show a real distortion. A guest's move off its site may be false too. Orbitals are Kohn–Sham ones at the supercell's one k-point, which misses the band edges, and count from that functional's own valence-band top with no correction for the cell's charge, so they aren't transition levels. The nearest atoms needn't all be bonded.", "host_band_edges_on_r²SCAN's_structure_with_the_mean_potentials_aligned": {"r²SCAN": {"valence_band_top_eV": 0.0, "conduction_band_bottom_eV": 2.83}, "HSE06": {"valence_band_top_eV": -0.73, "conduction_band_bottom_eV": 3.23}}, "host_static_permittivity_in_r²SCAN_principal_values": [23.8, 46.5, 46.5], "r²SCAN": {"moments_and_shares": "within VASP's atomic spheres", "by_charge": {"+3": {"nearest_atoms_Å": {"O": [1.98, 1.98, 1.98, 1.98]}, "largest_move_of_a_host_atom_Å": 0.64, "the_cell's_moment_μB": 0, "highest_filled_orbital": {"eV": -0.09, "percent_on_the_guest": 0}, "lowest_empty_orbital": {"eV": 1.52, "percent_on_the_guest": 40}}, "+2": {"nearest_atoms_Å": {"O": [2.09, 2.09, 2.1, 2.1], "Ba": [2.6, 2.6]}, "largest_move_of_a_host_atom_Å": 0.6, "the_cell's_moment_μB": 1, "moment_on_the_guest_μB": 0.35, "highest_filled_orbital": {"eV": 0.88, "percent_on_the_guest": 38}, "lowest_empty_orbital": {"eV": 1.87, "percent_on_the_guest": 43}}, "+1": {"nearest_atoms_Å": {"O": [2.1, 2.13, 2.31, 2.33], "Ba": [2.59, 2.6]}, "largest_move_of_a_host_atom_Å": 0.58, "the_cell's_moment_μB": 0, "highest_filled_orbital": {"eV": 0.98, "percent_on_the_guest": 40}, "lowest_empty_orbital": {"eV": 2.8, "percent_on_the_guest": 1}}}}, "HSE06": {"moments_and_shares": "Hirshfeld's and Voronoi's, in our DFT code", "by_charge": {"+3": {"nearest_atoms_Å": {"O": [1.96, 1.96, 1.97, 1.97]}, "largest_move_of_a_host_atom_Å": 0.68, "the_cell's_moment_μB": 0, "highest_filled_orbital": {"eV": -0.08, "percent_on_the_guest": 0}, "lowest_empty_orbital": {"eV": 2.89, "percent_on_the_guest": 36}}, "+2": {"nearest_atoms_Å": {"O": [2.09, 2.09, 2.09, 2.1], "Ba": [2.6]}, "largest_move_of_a_host_atom_Å": 0.61, "the_cell's_moment_μB": 1, "moment_on_the_guest_μB": 0.37, "highest_filled_orbital": {"eV": 0.89, "percent_on_the_guest": 29}, "lowest_empty_orbital": {"eV": 3.13, "percent_on_the_guest": 38}}, "+1": {"nearest_atoms_Å": {"O": [2.1, 2.16, 2.3, 2.32], "Ba": [2.57, 2.61]}, "largest_move_of_a_host_atom_Å": 0.58, "the_cell's_moment_μB": 0, "highest_filled_orbital": {"eV": 1.05, "percent_on_the_guest": 31}, "lowest_empty_orbital": {"eV": 4.21, "percent_on_the_guest": 1}}}}, "DD-RSH-CAM": {"moments_and_shares": "Hirshfeld's and Voronoi's, in our DFT code", "by_charge": {"+3": {"nearest_atoms_Å": {"O": [1.95, 1.95, 1.96, 1.96]}, "largest_move_of_a_host_atom_Å": 0.68, "the_cell's_moment_μB": 0, "highest_filled_orbital": {"eV": -0.07, "percent_on_the_guest": 0}, "lowest_empty_orbital": {"eV": 3.82, "percent_on_the_guest": 36}}, "+2": {"nearest_atoms_Å": {"O": [2.07, 2.08, 2.08, 2.09]}, "largest_move_of_a_host_atom_Å": 0.63, "the_cell's_moment_μB": 1, "moment_on_the_guest_μB": 0.38, "highest_filled_orbital": {"eV": 0.7, "percent_on_the_guest": 26}, "lowest_empty_orbital": {"eV": 4.25, "percent_on_the_guest": 39}}, "+1": {"nearest_atoms_Å": {"O": [2.11, 2.16, 2.29, 2.32], "Ba": [2.58, 2.61]}, "largest_move_of_a_host_atom_Å": 0.59, "the_cell's_moment_μB": 0, "highest_filled_orbital": {"eV": 0.99, "percent_on_the_guest": 28}, "lowest_empty_orbital": {"eV": 5.24, "percent_on_the_guest": 1}}}}}, "structure": {"host": {"relaxed_in": "r²SCAN", "relaxed_by": "our DFT code", "cell": {"a": 5.68, "c": 6.994}, "sites": [["Ba", "3a", 0, 0, 0], ["Ti", "3a", 0, 0, 0.4865], ["O", "9b", 0.1634, 0.8366, 0.3496]], "starting_structure": "a measured one from the Crystallography Open Database"}, "defect_in_r²SCAN": {"supercell_vectors_Å": [[-5.68, 6.558, -4.663], [2.84, 8.198, 4.663], [5.68, 6.558, -4.663]], "the_16_nearest_atoms_from_the_guest_by_charge_Å": {"+3": [["O", 0.02, 1.61, -1.16], ["O", -1.39, 0.81, 1.16], ["O", 0.04, -1.6, 1.17], ["O", 1.43, -0.8, -1.13], ["Ba", 1.89, 1.01, 1.48], ["Ba", -1.85, -1.04, -1.55], ["Ti", -1.55, 2.52, -0.09], ["Ti", 1.41, -2.62, -0.08], ["Ti", -1.56, -0.92, 2.37], ["Ti", 1.41, 0.79, -2.55], ["O", 0.02, -3.23, -1.13], ["O", -2.79, -1.63, 1.18], ["O", -2.79, 1.65, -1.16], ["O", 0.08, 3.24, 1.19], ["O", 0.02, -0.02, -3.49], ["O", 0.07, 0.03, 3.55]], "+2": [["O", 0.04, 1.7, -1.22], ["O", 0.04, -1.68, 1.25], ["O", -1.45, 0.86, 1.25], ["O", 1.52, -0.85, -1.17], ["Ba", 1.85, 1.05, 1.49], ["Ba", -1.85, -1.01, -1.53], ["Ti", 1.41, -2.53, -0.07], ["Ti", -1.54, -0.85, 2.34], ["Ti", 1.37, 0.85, -2.48], ["Ti", -1.55, 2.54, -0.06], ["O", 0.04, -3.2, -1.11], ["O", -2.78, -1.6, 1.2], ["O", -2.79, 1.65, -1.14], ["O", 0.08, 3.25, 1.2], ["O", 0.03, 0.01, -3.46], ["O", 2.93, -1.59, 1.23]], "+1": [["O", 0.24, 1.59, -1.34], ["O", -1.44, 0.63, 1.44], ["O", 1.68, -1.12, -1.13], ["O", 0.19, -1.93, 1.29], ["Ba", -1.66, -1.33, -1.48], ["Ba", 1.99, 0.71, 1.5], ["Ti", -1.41, 2.35, 0.01], ["Ti", -1.34, -1.06, 2.31], ["Ti", 1.5, 0.63, -2.41], ["Ti", 1.5, -2.68, -0.04], ["O", -2.61, 1.4, -1.07], ["O", 0.21, 2.94, 1.21], ["O", 0.18, -0.24, -3.41], ["O", -2.62, -1.86, 1.23], ["O", 3.06, 1.43, -1.06], ["O", 0.22, -0.2, 3.6]]}}}, "notes": {"on all the methods": ["Charges from +3 to −1 were calculated, in a supercell of 60 atoms whose images lie 9.8 Å apart. There, at one mean-value k-point, away from Γ, VASP relaxed 92 defect structures with PBEsol, and then, with r²SCAN, the best at each charge that the defect held. A relaxation stops, often at its first step in the second functional, once it is predicted to gain under 4 meV more in the first or 8 meV in the second (16 after its first step), and that gain is counted. One that runs out of steps may have up to 50 meV left. The size correction (after Kumagai and Oba) uses a static permittivity of 24 to 47 by axis. Of the structures in PBEsol, 64 began from random places, at charges of +3, +2 and +1. An earlier best structure at each such charge was also relaxed further in PBEsol, towards a tolerance of 0.2 meV. Where PBEsol left other forms near the best there, the lowest few were relaxed in r²SCAN too. Last, one in PBEsol began from the best structure of a nearby charge. That stage, with its finds carried to nearby charges, lowered the first supercell's own state by 0.13 eV at +3. Since the first supercell's size can decide between close structures, one more of them, at a charge of +1, was relaxed in r²SCAN in a larger one too. No clearly lower state came of that.", "No charge more positive than +3 was calculated, though it may reach one, so a level may be missing, and the formation energy too high.", "Only its likeliest places and some random ones were calculated, so a lower one may have been missed.", "A guest that takes a host atom's site, and leaves that atom between the others, can count as this defect too, but the search often misses such forms. The values aren't compared with those of the two as separate defects, which may cost less.", "Only the nearest neighbours are listed, so longer bonds may be left out.", "Every value leaves out spin–orbit coupling, which in r²SCAN hardly changes the host's gap.", "The host was relaxed with its symmetry kept. On a coarser k-mesh that both codes took, VASP's gap with the supercell's PAW files differs from our DFT code's in HSE06 by −0.079 eV (−2.0%), and in DD-RSH-CAM by −0.089 eV (−1.8%). The conduction-band bottom is set by our DFT code's gap, so depths below it from VASP's cells would change by as much against VASP's own.", "DD-RSH-CAM's share of exact exchange comes from the electronic permittivity in r²SCAN, and wasn't made self-consistent. Fitted to the screening in the random-phase approximation on r²SCAN's bands, its inverse range is 1.46 Å⁻¹.", "The search can still miss a lower structure. In 91 settled defects of a random sample, twelve further random starting structures at each charge that they held lowered the least energy at some Fermi level by over 0.1 eV in 11, in r²SCAN's first supercell. The median of those falls was 0.4 eV (17% of the gap), and the largest 1.9 eV. Counting unstable charges too, 27 of 424 states fell by over 0.1 eV. This record's search had one more round than was tested there, and how often that still misses a structure wasn't measured.", "At a charge of +3, the search's last stage replaced its earlier state, for a gain of under 0.5 eV. That earlier state could still be the lower in a larger supercell or a hybrid.", "To scale any error here, 0.1 eV is 2.5% of this crystal's gap in HSE06. The tests and other runs of ours that the methods' notes cite mostly used earlier builds of the programs."], "on r²SCAN": ["Aligned by the mean electrostatic potential, HSE06's valence-band top lies 0.73 eV below r²SCAN's, and its conduction-band bottom 0.41 eV above r²SCAN's, whose gap is 2.83 eV with the supercell's settings. Unless it is said below, a deep level stays put while those edges move, so its depth changes by that edge's shift.", "With r²SCAN, VASP also relaxed the states that are stable or nearly so in a larger supercell, of 130 atoms whose images lie 12.7 Å apart, and corrected them likewise. That changed their energies by +0.21 eV at +3, +0.04 eV at +2 and −0.04 eV at +1. The results include those changes, while the structures and the relaxation that follows a capture are the first cell's. Any other charge takes the change of the nearest one that was repeated. Counting from the valence-band top, the first cell alone gave (+3/+2) at 1.75 eV; (+2/+1) at 2.13 eV; (+1/0) not settled. A still larger cell might move (+3/+2) by up to as much again, either way.", "The level (+1/0) isn't settled: at a charge of 0, its electron might trap itself in so polar a crystal, and no distortion that would trap it was calculated. It isn't known whether the defect can turn negative.", "At a charge of +1, it has 4 O at 2.10 to 2.33 Å. At a charge of +2, with one unpaired electron and 89% of the atoms' spin on one Ag and four O, it has 4 O at 2.09 Å. At a charge of +3, it has 4 O at 1.98 Å.", "At a charge of +1 the defect can capture a hole from the valence-band top, which frees 2.05 eV. The atoms then move, by 4.0 amu^½ Å in mass-weighted distance, and give 1.15 eV to phonons, so the emission peaks at 0.90 eV. Of that relaxation, 0.38 eV is the correction for the cell's size, mostly for the ions' polarisation beyond it. The motion and its forces are only those within the cell. The two states' parabolas cross 0.18 eV up, which is the classical barrier to capture without light. Any error in HSE06's gap passes into these energies. With the atoms held, the captured hole's level lies near its band as the supercell's own run has that, which needn't be at the edge from which these energies count. So it may be mixed with that band's states, which would weaken the forces, and the phonons' energy, the Huang–Rhys factor and any emission's width aren't settled. This isn't the light of a transition within Ag's own d or f shells, which wasn't calculated. The hole is taken from its band's edge, though by this method it first traps itself in this crystal, by 0.28 eV, which would lower the zero-phonon line by as much. In our tests of an earlier version of this method in GaN, emission peaks were 0.15 to 0.9 eV too low, or 4 to 26% of its gap.", "Where Ag has a partly filled d or f shell, its levels are less sure, since r²SCAN misplaces such a shell.", "These further numbers aren't settled. With a calculated band mass of 1.6 free-electron masses, a hydrogen-like model would bind the electron at a charge of 0 by roughly 0.016 eV.", "These numbers aren't settled, and are only for information. With the Fermi level at the valence-band top, the formation energy came out at 7.42 eV or less at a charge of 0. A bound isn't a run's energy, but that of the next charge with a weakly bound carrier added.", "With the Fermi level less than 0.05 eV above the valence-band top its energy is below zero, so it would form until it had pushed the Fermi level back.", "In such a compound of Ti, HSE06's gap may be too wide as well as too narrow, and the levels' depths err with it. The edges' error also passes into the formation energies of charged states, and of those with a shallow or localised carrier.", "The chemical potentials rest on energies at 0 K in r²SCAN, by our DFT code, of the elements, the host and any competing phases, each relaxed within its symmetry and searched for lower magnetic states in small cells. Those phases were picked from lists of known and predicted crystals by earlier calculations and learned potentials' estimates, so one may have been missed. Unmeasured cells that seem to be only the host with a little of the guest weren't counted."], "on HSE06": ["Our DFT code then relaxed the perfect cell and three of the defect's structures in HSE06, on the same lattice. The perfect cell's atoms moved by up to 0.04 Å, which gained 0.23 eV, and the defect's structures were given the same moves beforehand. The valence-band top and the gap of 4.16 eV are HSE06's by our DFT code for the crystal's own cell, whose atoms were relaxed likewise, but on a k-mesh and with its symmetry kept. That widened the gap by 0.20 eV.", "At each structure's end our DFT code searched for a lower electronic state, with the net spin free. The atoms were held in that search, so it can miss a state that is lower only once they have moved. For the states that count it found none more than 0.03 eV lower.", "With r²SCAN, VASP also relaxed the states that are stable or nearly so in a larger supercell, of 130 atoms whose images lie 12.7 Å apart, and corrected them likewise. That changed their energies by +0.21 eV at +3, +0.04 eV at +2 and −0.04 eV at +1. HSE06 wasn't run in that cell, and its energies at those charges are given the same changes. A still larger cell might move a level by up to as much again, either way. Any other charge takes the change of the nearest one that was repeated.", "As the Fermi level rises through the gap, the defect's charge goes from +3 to +2, then +1, then 0. (+3/+2) lies 1.54 eV above the valence-band top and 2.62 eV below the conduction-band bottom. (+2/+1) lies 1.93 eV above the valence-band top and 2.23 eV below the conduction-band bottom. (+1/0) isn't settled: at a charge of 0, its electron might trap itself in so polar a crystal, and no distortion that would trap it was calculated. It isn't known whether the defect can turn negative.", "Counting from the valence-band top, the study from r²SCAN's energies, in HSE06's gap of 3.96 eV on r²SCAN's structure, has (+3/+2) at 1.58 eV; (+2/+1) at 2.05 eV; (+1/0) not settled.", "At a charge of +1, it has 4 O at 2.10 to 2.32 Å. At a charge of +2, with one unpaired electron and 77% of the atoms' spin on one Ag and three O, it has 4 O at 2.09 Å. At a charge of +3, it has 4 O at 1.97 Å.", "The defect's own relaxation in HSE06 gained 0.09 eV at +3, 0.05 eV at +2 and 0.06 eV at +1.", "At a charge of +2 the defect can capture an electron from the conduction-band bottom, which frees 2.23 eV. The atoms then move, by 3.8 amu^½ Å in mass-weighted distance, and give 1.20 eV to phonons, so the emission peaks at 1.03 eV. Of that relaxation, 0.31 eV is the correction for the cell's size, mostly for the ions' polarisation beyond it. The motion and its forces are only those within the cell. By the forces that set off that motion, the phonons' mean energy is 68 meV, and so the Huang–Rhys factor is 18. That makes the band 0.67 eV wide at half its height in the cold, and 0.72 eV at 300 K. The two states' parabolas cross 0.22 eV up, which is the classical barrier to capture without light. Any error in HSE06's gap passes into these energies. Stiff modes rule the phonons' mean energy, so the Huang–Rhys factor is a lower bound. This isn't the light of a transition within Ag's own d or f shells, which wasn't calculated. This hybrid's light, as it's calculated here, wasn't checked against measurement.", "Where Ag has a partly filled d or f shell, its levels are less sure, since its starting structures and spins come from semilocal functionals, and a hybrid too can misplace such a shell.", "In such a compound of Ti, HSE06's gap may be too wide as well as too narrow, and the levels' depths err with it."], "on DD-RSH-CAM": ["Our DFT code then relaxed the perfect cell and three of the defect's structures in DD-RSH-CAM, on the same lattice. The perfect cell's atoms moved by up to 0.04 Å, which gained 0.33 eV, and the defect's structures were given the same moves beforehand. The valence-band top and the gap of 5.19 eV are DD-RSH-CAM's by our DFT code for the crystal's own cell, whose atoms were relaxed likewise, but on a k-mesh and with its symmetry kept. That widened the gap by 0.26 eV. DD-RSH-CAM's share of exact exchange falls from 100% at short range to 19% at long range, which is the inverse of the crystal's electronic permittivity, and is half way between at 0.3 Å. Where a band edge is made of d levels whose shell isn't full, DD-RSH-CAM's gap can be far too wide: by 1 to 3 eV in the monoxides from MnO to NiO (Liu et al., 2020, J. Phys.: Condens. Matter 32, 015502). In our tests it is 0.7 eV too wide in TiO₂, whose shell is empty, and in LiCoO₂, whose cobalt has no moment, it is 6.5 eV where HSE06 gives 4.2.", "At each structure's end our DFT code searched for a lower electronic state, with the net spin free. The atoms were held in that search, so it can miss a state that is lower only once they have moved. For the states that count it found none more than 0.03 eV lower.", "With r²SCAN, VASP also relaxed the states that are stable or nearly so in a larger supercell, of 130 atoms whose images lie 12.7 Å apart, and corrected them likewise. That changed their energies by +0.21 eV at +3, +0.04 eV at +2 and −0.04 eV at +1. DD-RSH-CAM wasn't run in that cell, and its energies at those charges are given the same changes. A still larger cell might move a level by up to as much again, either way. Any other charge takes the change of the nearest one that was repeated.", "As the Fermi level rises through the gap, the defect's charge goes from +3 to +2, then +1, then 0. (+3/+2) lies 1.90 eV above the valence-band top and 3.29 eV below the conduction-band bottom. (+2/+1) lies 2.43 eV above the valence-band top and 2.76 eV below the conduction-band bottom. (+1/0) isn't settled: at a charge of 0, its electron might trap itself in so polar a crystal, and no distortion that would trap it was calculated. It isn't known whether the defect can turn negative.", "Counting from the valence-band top, the study from r²SCAN's energies, in HSE06's gap of 4.0 eV, has (+3/+2) at 1.58 eV; (+2/+1) at 2.05 eV; (+1/0) not settled. That puts (+3/+2) 2.38 eV and (+2/+1) 1.91 eV below HSE06's conduction-band bottom.", "At a charge of +1, it has 4 O at 2.11 to 2.32 Å. At a charge of +2, with one unpaired electron and 89% of the atoms' spin on one Ag and four O, it has 4 O at 2.08 Å. At a charge of +3, it has 4 O at 1.96 Å.", "The defect's own relaxation in DD-RSH-CAM gained 0.16 eV at +3, 0.11 eV at +2 and 0.12 eV at +1.", "At a charge of +2 the defect can capture an electron from the conduction-band bottom, which frees 2.76 eV. The atoms then move, by 4.0 amu^½ Å in mass-weighted distance, and give 1.29 eV to phonons, so the emission peaks at 1.47 eV. Of that relaxation, 0.32 eV is the correction for the cell's size, mostly for the ions' polarisation beyond it. The motion and its forces are only those within the cell. By the forces that set off that motion, the phonons' mean energy is 69 meV, and so the Huang–Rhys factor is 19. That makes the band 0.70 eV wide at half its height in the cold, and 0.76 eV at 300 K. The two states' parabolas cross 0.42 eV up, which is the classical barrier to capture without light. Any error in DD-RSH-CAM's gap passes into these energies. Stiff modes rule the phonons' mean energy, so the Huang–Rhys factor is a lower bound. This isn't the light of a transition within Ag's own d or f shells, which wasn't calculated. This hybrid's light, as it's calculated here, wasn't checked against measurement.", "Where Ag has a partly filled d or f shell, its levels are less sure, since its starting structures and spins come from semilocal functionals, and a hybrid too can misplace such a shell."]}, "run_times": ["HSE06 single point, with a search for lower states, in our DFT code, 2 runs (60 to 61 atoms): 247 to 249 s each on 8 vCPUs (AMD EPYC, Intel Xeon).", "HSE06 relaxation, with a search for lower states, in our DFT code, 4 runs (60 to 61 atoms): 240 to 639 s each on 8 vCPUs (AMD EPYC).", "HSE06 band edges of the host in our DFT code (5 atoms): 7 s on 16 vCPUs (AMD EPYC).", "HSE06 relaxation of the host's own cell in our DFT code (5 atoms): 13 s on 8 vCPUs (AMD EPYC).", "HSE06 band edges of the host in our DFT code (5 atoms): 16 s on 8 vCPUs (Intel Xeon).", "DD-RSH-CAM single point, with a search for lower states, in our DFT code, 2 runs (60 to 61 atoms): 341 to 459 s each on 8 vCPUs (AMD EPYC, Intel Xeon).", "DD-RSH-CAM relaxation, with a search for lower states, in our DFT code, 4 runs (60 to 61 atoms): 403 to 3,807 s each on 8 vCPUs (AMD EPYC, Intel Xeon).", "DD-RSH-CAM band edges of the host in our DFT code (5 atoms): 13 s on 16 vCPUs (AMD EPYC).", "DD-RSH-CAM relaxation of the host's own cell in our DFT code (5 atoms): 23 s on 8 vCPUs (AMD EPYC).", "DD-RSH-CAM band edges of the host in our DFT code (5 atoms): 83 s on 8 vCPUs (Intel Xeon).", "HSE06 single point of a reference in our DFT code (1 atoms): 16 s on 8 vCPUs (AMD EPYC).", "r²SCAN single point, with a search for lower states, in our DFT code, 4 runs (60 to 61 atoms): 25 to 121 s each on 8 vCPUs (AMD EPYC, Intel Xeon).", "r²SCAN single point of a reference in our DFT code (1 atoms): 4 s on 8 vCPUs (AMD EPYC).", "G₀W₀ of the host in our DFT code (5 atoms): 6 s on 16 vCPUs (AMD EPYC).", "G₀W₀ of a doped supercell in our DFT code, 2 runs (61 atoms): 51 to 106 s each on 16 vCPUs (AMD EPYC, Intel Xeon)."]}